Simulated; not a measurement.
{"formula": "Np2Sb", "space_group": "P6_3/mmc", "property": "magnetic ground state among collinear orders", "method": {"name": "r²SCAN", "program": "dft", "known_error": "On compounds of Ce, Yb and the actinides in our tests, it told rightly whether a magnet has a net moment or is an antiferromagnet in 29 of 41, and gave moments to 30 of 43 that have no magnetic order."}, "notes": ["The moments are spins alone, and a site's is that within a sphere whose radius is about 0.4 of its atom's shortest bond.", "The values with spin–orbit coupling rest on a further run, with no atom moved and the spins started along c. All the others leave it out. A small change in an actinide's spin doesn't show that the coupling matters little.", "A partly filled 5f shell has several states in r²SCAN, and a calculation can end in one that is up to 0.1 eV per atom above the lowest, with another gap and another ranking of the magnetic orders. In our tests, r²SCAN's volumes for metals with moments on uranium, plutonium or americium ran from 6% too small to 15% too large.", "The moments on neptunium are the spins alone, without the orbital moment, which opposes the spin and is usually as large or larger. The real moments on neptunium, and their order, may be quite different, and in many such metals they vanish.", "DFT can miss strong correlation in the 5f bands of neptunium, so the real states at the Fermi level may be quite different."], "caution": "Some of these results are doubtful; see the notes after them.", "structure": {"cell": {"a": 3.593, "c": 11.816}, "sites": [["Np", "4f", "1/3", "2/3", 0.0545], ["Sb", "2b", 0, 0, 0.25]], "relaxed_in": "r²SCAN", "starting_structure": "a guess, made by putting other elements into another crystal's structure, and relaxing or resizing it with learned potentials"}, "values": {"magnetic_order": "antiferromagnetic", "kind_of_order_is_decided_in_this_method": true, "net_moment_μB_per_formula_unit": 0.0, "site_moments_μB": {"Np": [1.04, -1.04]}, "with_spin_orbit": {"sizes_of_spin_moments_μB": {"Np": 0.0}}, "without_it_on_the_same_k_points": {"sizes_of_spin_moments_μB": {"Np": 1.04}}, "list_of_orders": [{"order": "the ground state's order (spins opposed in all of the Np–Np pairs at 2.43 Å and all at 4.58 Å)", "energy_meV_per_magnetic_atom": -5.1}, {"order": "spins opposed in all of the Np–Np pairs at 2.43 Å and none at 4.58 Å (0.6 μB on Np)", "energy_meV_per_magnetic_atom": -1.3}, {"order": "no moments", "energy_meV_per_magnetic_atom": 0}]}, "ground_state": {"method": "r²SCAN", "program": "dft", "energy_above_hull_meV_per_atom": 372}, "notes_on_the_results": {"notes": ["By their coarse meshes of k-points, the list's energies can be several meV off.", "Another structure of this formula, one built by analogy in space group C2/m, lies 284 meV per atom below the crystal.", "Spins are opposed in all of the Np–Np pairs at 2.44 Å. The spins form alternating (001) layers, 1.3 to 4.6 Å apart. Only some starts reach its moments, and DFT often gives such a metal moments that the real one lacks, so this one's may not be real.", "This is the lowest state found from 12 collinear starts. The list's distances and energies, per Np, are from rougher runs with fewer k-points, on the structure relaxed from parallel spins. With the two compared states relaxed and with the full k-points, this state lies 9.5 meV per Np below the state without moments.", "Spin–orbit coupling takes the ground state's density of states at the Fermi level from 1.47 to 1.93 per eV per atom. So large a change may come from a sharp peak, and is then unreliable.", "The moments vanish in a run with spin–orbit coupling, so the magnetic order that is given may exist only without it."]}}